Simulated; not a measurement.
{"material": "amorphous Ti₀.₅Zr₀.₅O₁.₄₅N₀.₃₆ on GaN", "family": "amorphous insulators on GaN and silicon carbide", "design": {"channel": "GaN", "host": "Zr", "guest": "Ti", "share": 0.5, "nitrogen": 0.2}, "what": "one cell of amorphous Ti₀.₅Zr₀.₅O₁.₄₅N₀.₃₆", "formula": "Ti19Zr19N14O55", "method": "Quenched from the melt with the learned potential PET-MAD, which also gave the vibrations, and relaxed with its cell in r²SCAN (our DFT code). The gap with vibrations is from one snapshot, so its difference from the gap at rest is noisy. A gap is at Γ. It passes over one filled level for every 20 anions, and up to as many empty ones that are spread over fewer than ten atoms. The optical permittivity is from r²SCAN in VASP.", "check_against_measurements": {"summary": "Barriers for holes were compared with 18 photoemission values from three groups, mostly of simple oxides on GaN. A change of insulator within one group's values was 0.63 eV off, against 1.03 eV for predicting no change, but among the metal oxides alone it was hardly better than predicting no change. Barriers for electrons failed the same check (1.6 eV off, no better than no change), and oxynitrides, the interface's own dipole and the other properties are unchecked.", "properties": {"barrier for holes": {"bar": "missed, with an error in a change of 0.63 eV, where 0.5 was allowed and predicting no change gives 1.03", "least_change_taken_as_resolved": "0.65 eV"}}, "failed": {"barrier for electrons": "an error in a change of 1.63 eV, against a bar of 0.50 and 1.60 for predicting no change"}}, "known_limit": "Against 12 measured cases on GaN and SiC, ten of this method's conduction edges were within about 0.8 eV, as often high as low. MgO's was about 3 eV too low, and that of an oxide of Al and Ti 1.5 eV too high. So a change in the barrier for electrons between insulators was no better than predicting none.", "caveats": ["By our own rule, a cell is partly crystallised if its cations' strongest Bragg peak is over half a perfect crystal's. Glassy ones have 0.15 to 0.4 of it, and some lie between.", "The hybrid's gaps of these glasses can miss those of real films by about 2 eV either way. Silica's is 9.9 eV against a measured 8.9 (Afanas'ev and Stesmans, 2000), and MgO's barriers on GaN are 2.3 eV for holes and 0.1 for electrons, against a measured 1.2 and 2.8 (Supardan and colleagues, 2019)."], "quench_ps": 14.1, "partly_crystallised": false, "density_g_cm3": 4.632, "optical_permittivity_zz": 5.645, "gap_ev": {"r2scan": 2.858, "hse06": 3.855, "dielectric_dependent_pbe0": 3.997, "dielectric_dependent_pbe0_with_vibrations": 4.033}, "cations": {"Ti": {"anions_around": 5.421, "median_bond_angstrom": 1.956}, "Zr": {"anions_around": 6.368, "median_bond_angstrom": 2.138}}, "largest_force_left_ev_angstrom": 0.031, "structure_from_learned_potential": {"lattice_angstrom": [[11.024, 0.0, 0.0], [0.0, 11.024, 0.0], [0.0, 0.0, 11.024]], "sites_fractional": [["Zr", 0.1821, 0.9491, 0.9399], ["Ti", 0.3659, 0.4285, 0.112], ["Zr", 0.8723, 0.915, 0.0646], ["O", 0.8996, 0.3653, 0.3609], ["Ti", 0.2711, 0.98, 0.6564], ["O", 0.8057, 0.4065, 0.9389], ["Ti", 0.796, 0.2509, 0.0207], ["Zr", 0.5121, 0.0434, 0.8075], ["O", 0.13, 0.0027, 0.5393], ["N", 0.9597, 0.2776, 0.0734], ["O", 0.6307, 0.4301, 0.3352], ["Zr", 0.4213, 0.6998, 0.0546], ["O", 0.2998, 0.8445, 0.0445], ["O", 0.9507, 0.6303, 0.3936], ["O", 0.9775, 0.0052, 0.3355], ["O", 0.2069, 0.3386, 0.1533], ["O", 0.7783, 0.1694, 0.3308], ["N", 0.0809, 0.2046, 0.2977], ["Ti", 0.7032, 0.5039, 0.0404], ["Zr", 0.1268, 0.4097, 0.5793], ["Ti", 0.713, 0.0701, 0.2231], ["Ti", 0.249, 0.2381, 0.8242], ["O", 0.4992, 0.8202, 0.1811], ["O", 0.0078, 0.793, 0.9478], ["Zr", 0.1546, 0.6392, 0.34], ["N", 0.2066, 0.1369, 0.9462], ["O", 0.7673, 0.4227, 0.709], ["Ti", 0.9245, 0.849, 0.3385], ["Zr", 0.0136, 0.1002, 0.6641], ["O", 0.7662, 0.6408, 0.9775], ["O", 0.5783, 0.6584, 0.6927], ["Zr", 0.5519, 0.284, 0.2619], ["N", 0.3938, 0.3889, 0.2891], ["N", 0.1307, 0.3711, 0.7786], ["O", 0.5212, 0.2273, 0.4512], ["O", 0.51, 0.711, 0.4365], ["Zr", 0.4126, 0.9835, 0.1448], ["O", 0.5925, 0.9359, 0.4709], ["Zr", 0.49, 0.8069, 0.5898], ["Zr", 0.7879, 0.5221, 0.3387], ["O", 0.288, 0.5673, 0.03], ["O", 0.3273, 0.378, 0.9194], ["O", 0.1428, 0.4287, 0.3774], ["N", 0.3062, 0.8075, 0.6167], ["Zr", 0.6191, 0.8186, 0.3204], ["Zr", 0.7502, 0.9788, 0.5799], ["O", 0.9815, 0.5099, 0.6455], ["O", 0.5757, 0.46, 0.9293], ["N", 0.5417, 0.0825, 0.2545], ["O", 0.8759, 0.9727, 0.7132], ["Ti", 0.6798, 0.7636, 0.8421], ["O", 0.241, 0.0467, 0.178], ["O", 0.7477, 0.5669, 0.5237], ["O", 0.8933, 0.2301, 0.7739], ["O", 0.3288, 0.6277, 0.2969], ["O", 0.5102, 0.4822, 0.5203], ["O", 0.2456, 0.6113, 0.7824], ["N", 0.6483, 0.2117, 0.8916], ["O", 0.0337, 0.7577, 0.6681], ["O", 0.1957, 0.1439, 0.6971], ["Ti", 0.4845, 0.5562, 0.3181], ["O", 0.4185, 0.2033, 0.7978], ["O", 0.5599, 0.3565, 0.7023], ["Ti", 0.5082, 0.3139, 0.9116], ["Zr", 0.9381, 0.4156, 0.8006], ["Ti", 0.9375, 0.1983, 0.3976], ["N", 0.5046, 0.5455, 0.146], ["O", 0.3003, 0.3517, 0.5735], ["O", 0.3327, 0.9604, 0.8165], ["O", 0.0315, 0.2583, 0.5431], ["O", 0.2981, 0.1592, 0.3992], ["O", 0.4908, 0.0215, 0.9873], ["Ti", 0.934, 0.8373, 0.8012], ["Zr", 0.896, 0.6724, 0.5677], ["Ti", 0.6337, 0.515, 0.6383], ["Zr", 0.9517, 0.6339, 0.0615], ["O", 0.3569, 0.9424, 0.3573], ["N", 0.8501, 0.5074, 0.1587], ["O", 0.8187, 0.7167, 0.739], ["O", 0.7858, 0.0837, 0.0697], ["N", 0.7855, 0.8734, 0.9079], ["N", 0.4221, 0.0235, 0.6025], ["O", 0.4653, 0.2912, 0.0808], ["O", 0.6945, 0.3104, 0.1316], ["O", 0.8762, 0.1014, 0.5317], ["Ti", 0.2412, 0.3029, 0.3254], ["Ti", 0.1905, 0.6989, 0.6526], ["Ti", 0.7159, 0.2546, 0.7454], ["Zr", 0.1704, 0.011, 0.3572], ["N", 0.8272, 0.8309, 0.4799], ["O", 0.1785, 0.5954, 0.5247], ["O", 0.6754, 0.6554, 0.2816], ["O", 0.1109, 0.8177, 0.348], ["N", 0.7679, 0.9127, 0.2397], ["O", 0.0841, 0.5692, 0.1805], ["Ti", 0.2016, 0.4969, 0.8872], ["Ti", 0.4611, 0.333, 0.5667], ["O", 0.6551, 0.1224, 0.6663], ["O", 0.9359, 0.7754, 0.1757], ["Ti", 0.447, 0.0605, 0.4337], ["O", 0.6112, 0.8896, 0.7225], ["Zr", 0.107, 0.1667, 0.1003], ["Zr", 0.0081, 0.396, 0.2124], ["O", 0.0344, 0.5304, 0.926], ["O", 0.0311, 0.0046, 0.0513], ["O", 0.5367, 0.7383, 0.9275], ["O", 0.0845, 0.9537, 0.7855]]}, "structure_after_r2scan": {"lattice_angstrom": [[10.585, 0.054, 0.02], [0.054, 11.271, 0.344], [0.02, 0.344, 11.187]], "sites_fractional": [["Zr", 0.1771, 0.9422, 0.9364], ["Ti", 0.3621, 0.419, 0.1092], ["Zr", 0.8483, 0.912, 0.0738], ["O", 0.8986, 0.3914, 0.3587], ["Ti", 0.266, 0.9857, 0.6654], ["O", 0.8031, 0.3971, 0.9331], ["Ti", 0.8007, 0.2489, 0.0171], ["Zr", 0.5187, 0.051, 0.8008], ["O", 0.1316, 0.0152, 0.5399], ["N", 0.9643, 0.274, 0.0731], ["O", 0.644, 0.4241, 0.3363], ["Zr", 0.4119, 0.7, 0.0674], ["O", 0.2938, 0.8479, 0.05], ["O", 0.9437, 0.654, 0.3847], ["O", 0.0016, 0.9905, 0.282], ["O", 0.2089, 0.3531, 0.1729], ["O", 0.7713, 0.1911, 0.3276], ["N", 0.0645, 0.2203, 0.3039], ["Ti", 0.6884, 0.49, 0.0352], ["Zr", 0.1334, 0.4175, 0.5802], ["Ti", 0.7258, 0.0599, 0.25], ["Ti", 0.239, 0.2297, 0.8432], ["O", 0.4978, 0.8322, 0.1696], ["O", 0.0425, 0.7796, 0.9278], ["Zr", 0.1579, 0.6312, 0.3308], ["N", 0.1934, 0.1264, 0.9681], ["O", 0.7579, 0.434, 0.7101], ["Ti", 0.9276, 0.84, 0.3359], ["Zr", 0.0107, 0.1096, 0.664], ["O", 0.7607, 0.6174, 0.9477], ["O", 0.5762, 0.6555, 0.7016], ["Zr", 0.572, 0.2767, 0.2633], ["N", 0.4037, 0.3813, 0.3036], ["N", 0.1356, 0.3724, 0.7777], ["O", 0.538, 0.2166, 0.4453], ["O", 0.5015, 0.7331, 0.4677], ["Zr", 0.4157, 0.9962, 0.1357], ["O", 0.6027, 0.9424, 0.4802], ["Zr", 0.4917, 0.8152, 0.612], ["Zr", 0.786, 0.5442, 0.3277], ["O", 0.2927, 0.5616, 0.0241], ["O", 0.3109, 0.3607, 0.9451], ["O", 0.1402, 0.4405, 0.3786], ["N", 0.3008, 0.8194, 0.6342], ["Zr", 0.5773, 0.8288, 0.3327], ["Zr", 0.7568, 0.9786, 0.588], ["O", 0.9834, 0.5173, 0.6422], ["O", 0.5554, 0.4318, 0.9284], ["N", 0.5511, 0.0749, 0.2551], ["O", 0.8756, 0.9814, 0.7271], ["Ti", 0.6797, 0.7494, 0.8492], ["O", 0.2404, 0.048, 0.196], ["O", 0.7455, 0.5813, 0.5191], ["O", 0.8935, 0.238, 0.7633], ["O", 0.3407, 0.6347, 0.2691], ["O", 0.5026, 0.5077, 0.497], ["O", 0.2625, 0.5935, 0.7703], ["N", 0.6543, 0.2059, 0.8848], ["O", 0.0421, 0.7519, 0.6729], ["O", 0.1923, 0.15, 0.7091], ["Ti", 0.4925, 0.5419, 0.3039], ["O", 0.4151, 0.2102, 0.8124], ["O", 0.5602, 0.3516, 0.6547], ["Ti", 0.5034, 0.2838, 0.9388], ["Zr", 0.936, 0.4189, 0.7983], ["Ti", 0.9293, 0.2326, 0.408], ["N", 0.5184, 0.5299, 0.1351], ["O", 0.2996, 0.3367, 0.5345], ["O", 0.3374, 0.9693, 0.8226], ["O", 0.027, 0.2757, 0.5479], ["O", 0.3012, 0.1492, 0.3943], ["O", 0.4979, 0.0364, 0.9839], ["Ti", 0.9458, 0.8363, 0.7979], ["Zr", 0.8967, 0.6806, 0.5695], ["Ti", 0.6257, 0.5227, 0.627], ["Zr", 0.9436, 0.6402, 0.0446], ["O", 0.3791, 0.9338, 0.3656], ["N", 0.8356, 0.5142, 0.1495], ["O", 0.817, 0.7337, 0.7284], ["O", 0.7806, 0.0843, 0.0918], ["N", 0.7951, 0.8459, 0.9206], ["N", 0.4237, 0.0299, 0.6081], ["O", 0.4555, 0.2705, 0.1045], ["O", 0.6923, 0.3179, 0.1174], ["O", 0.8791, 0.1045, 0.525], ["Ti", 0.2417, 0.3053, 0.3432], ["Ti", 0.1997, 0.6927, 0.6491], ["Ti", 0.7104, 0.2606, 0.7366], ["Zr", 0.1826, 0.9848, 0.3675], ["N", 0.8602, 0.85, 0.489], ["O", 0.1903, 0.5995, 0.5182], ["O", 0.6362, 0.6572, 0.2964], ["O", 0.1281, 0.8069, 0.3561], ["N", 0.7602, 0.8964, 0.2619], ["O", 0.0774, 0.573, 0.1749], ["Ti", 0.205, 0.4899, 0.8848], ["Ti", 0.4686, 0.349, 0.5164], ["O", 0.6592, 0.1241, 0.6679], ["O", 0.9283, 0.7688, 0.1619], ["Ti", 0.4531, 0.0654, 0.4424], ["O", 0.616, 0.8936, 0.7349], ["Zr", 0.0766, 0.128, 0.1261], ["Zr", 0.0097, 0.3959, 0.2016], ["O", 0.0335, 0.5232, 0.9246], ["O", 0.0129, 0.9881, 0.0348], ["O", 0.5288, 0.7354, 0.9347], ["O", 0.0919, 0.9526, 0.7731]]}, "run_times": ["r²SCAN and HSE06 on the channel's crystal in our DFT code (4 atoms): 11 s on 16 vCPUs (Intel Xeon).", "melt, quench and vibrations of the glass with PET-MAD, 6 runs (107 atoms): 2,692 to 2,924 s each on 4 vCPUs (AMD EPYC).", "r²SCAN relaxation of the glass in our DFT code, 6 runs (107 atoms): 212 to 533 s each on 16 vCPUs (AMD EPYC, Intel Xeon).", "levels of the glass in our DFT code, once with HSE06 and twice with dielectric-dependent PBE0, 6 runs (107 atoms): 325 to 610 s each on 16 vCPUs (AMD EPYC, Intel Xeon).", "melt and quench of the insulator on the channel with PET-MAD, 10 runs (289 atoms): 1,182 to 1,718 s each on 16 vCPUs (AMD EPYC).", "r²SCAN relaxation of the stack in our DFT code, 10 runs (379 atoms): 376 to 1,100 s each on 16 vCPUs (AMD EPYC, Intel Xeon)."]}